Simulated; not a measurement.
{"formula": "Ca2Ni3Ir", "space_group": "R-3m", "property": "Bader charges", "method": {"name": "r²SCAN, with Bader's analysis of the density", "program": "our DFT code", "known_error": "In our tests on over 100 crystals, our DFT code's and VASP's mean charges of an element differed by 0.01 e in the median, and by about 0.3 e at most, in perchlorates, where our DFT code's match a calculation with all the electrons."}, "notes": ["A Bader charge is not an oxidation state: in a salt it's usually smaller, and in an alloy it also counts how the atoms share the space.", "Our own script averages the atoms' charges, and gives any maximum of the density on a bond between two like atoms of a non-metal or metalloid to those atoms.", "Electrons between the atoms, as in an electride, count as an atom's unless the density has a maximum there.", "The values leave out spin–orbit coupling."], "caution": "The crystal's structure or ground state is in some doubt; see the notes after the results.", "structure": {"cell": {"a": 5.077, "c": 12.621}, "sites": [["Ca", "6c", 0, 0, 0.3746], ["Ni", "9d", 0.5, 0, 0.5], ["Ir", "3a", 0, 0, 0]], "relaxed_in": "r²SCAN", "starting_structure": "a calculated one from the Alexandria database"}, "values": {"mean_charges_e": {"Ca": 1.29, "Ni": -0.43, "Ir": -1.29}, "mean_basin_volumes_Å3": {"Ca": 12.3, "Ni": 15.5, "Ir": 22.9}}, "ground_state": {"method": "r²SCAN", "program": "our DFT code", "energy_above_hull_meV_per_atom": 0, "magnetic_order": "ferromagnetic", "kind_of_order_is_decided_in_this_method": false}, "notes_on_the_results": {"notes": ["The remaining notes are on the crystal's structure and ground state.", "The magnetic order is undecided, since the lowest states are too close to rank with confidence. DFT often gives a metal weak moments that the real one lacks, so this one's may not be real."]}, "run_times": {"this_property": ["Our DFT code, r²SCAN single point with Bader charges (6 atoms, 1,024 k-points, spin-polarised): 80 s on 4 vCPUs (AMD EPYC)."]}}